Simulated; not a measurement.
{"formula": "LiCoS2", "space_group": "P-3m1", "property": "spin–orbit splittings at the band edges", "method": {"name": "r²SCAN with spin–orbit coupling", "program": "dft", "known_error": "In our tests on 11 semiconductors with no atom heavier than tellurium, r²SCAN's split-off energies were typically 5% under the measured ones (in Carrier and Wei, arXiv:cond-mat/0403409), while its gaps are usually too narrow, and its spin splittings have had only one test against measurement (Sakano et al., arXiv:1205.3005)."}, "notes": ["The bands, and so the gap, were made self-consistent with spin–orbit coupling, with no atom moved.", "The crystal has an inversion, which with time reversal keeps every level twofold, so no band's spins are split.", "Coordinates of k are in the reciprocal axes of the conventional cell."], "caution": "The crystal's structure or ground state is in some doubt; see the notes after the results.", "structure": {"cell": {"a": 3.383, "c": 5.724}, "sites": [["Li", "1a", 0, 0, 0], ["Co", "1b", 0, 0, 0.5], ["S", "2d", "1/3", "2/3", 0.2948]], "relaxed_in": "r²SCAN", "starting_structure": "a calculated one from the Materials Project"}, "values": {"r²SCAN_gap_without_the_coupling_eV": 0.99, "r²SCAN_gap_with_the_coupling_eV": 0.99, "valence_top_at": "near k = (0.13, 0.13, 0)", "conduction_bottom_at": "near k = (0.28, 0.28, 0)", "valence_spin_splitting_meV": 0, "valence_spin_splitting_coefficient_α_eV_Å": 0, "conduction_spin_splitting_meV": 0, "conduction_spin_splitting_coefficient_α_eV_Å": 0}, "ground_state": {"method": "r²SCAN", "program": "dft", "energy_above_hull_meV_per_atom": 0, "magnetic_order": "none"}, "notes_on_the_results": {"notes": ["Without the coupling, neither edge is a threefold level that lies clear of the other bands, so no split-off energy is given.", "The remaining notes are on the crystal's structure and ground state.", "Learned potentials relaxed some other structures of this formula and put them higher, and DFT didn't calculate them, so one may still be lower.", "At its size, the gap in r²SCAN is typically 20 to 40% too narrow, by our tests, and can be under half the real one."]}, "run_times": {"this_property": ["r²SCAN+SOC single point with band energies (4 atoms, 196 k-points, with a search for the band edges over many further k-points): 7 s on 4 vCPUs (Intel Xeon)."]}}